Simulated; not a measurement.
{"title": "First ligand exchange, on GaN(0001), with OH on three in four of the top Ga atoms and H₂O on the rest: ZnEt₂ binds at O–H and loses Et as C₂H₆", "sort": "first ligand exchange", "process": "Steps of this sort occur in a precursor's half-cycle of atomic layer deposition. These molecules and this surface are one of many combinations that were calculated for comparison, and need not be a working process.", "equation": "O–H* + ZnEt₂ → O–ZnEt* + C₂H₆", "notation": "A star marks what is bound to the surface. Et is ethyl.", "surface": "GaN(0001), with OH on three in four of the top Ga atoms and H₂O on the rest", "molecules": ["ZnEt₂, diethylzinc (DEZ)", "C₂H₆, ethane"], "series": [{"series": "on several surfaces: ZnEt₂ binds at X–H and loses Et as C₂H₆", "what_changes": "the surface", "here": "GaN(0001), with OH on three in four of the top Ga atoms and H₂O on the rest"}], "method": {"slab": "The slab was cut from the bulk crystal, with 4 bilayers, and H on three in four of the back's N atoms, which fills its bands. The lowest 2 bilayers and those H are held. The top's arrangement is the lowest in DFT of several that annealing with the learned potential PET-MAD-S proposed. The cell has r²SCAN+rVV10's own lattice constants. The slab is undoped, so the field of the crystal's spontaneous polarisation isn't screened by carriers. For this record DFT relaxed all but the 57 held atoms of the slab's 132 (Ga₄₈N₄₈H₂₄O₁₂), in a periodic cell of 11.01 by 11.01 Å at 120° (1.05 nm²) that is 30 Å high.", "dft": "Plane-wave PAW DFT in our DFT code, with a cutoff of 540 eV (around which the plane waves fade out), a 2×2 mesh of k-points shifted from Γ by 0.5 and 0.5 of a step, Gaussian smearing of 0.01 eV and a dipole correction. Each gas is one molecule in a box, at the same cutoff. Structures were converged on r²SCAN+rVV10's own forces, to 0.03 eV/Å unless a doubt says otherwise, by our optimiser, in which a learned potential only chooses the next point. Each energy is then a single point with a search for lower electronic states, magnetic ones included. The values in HSE06-D3(BJ), rev-vdW-DF2, RPBE and ωB97M-V are such single points on r²SCAN+rVV10's structures, and not those methods' own minima or saddles. RPBE has no dispersion term, so can put a state that dispersion binds, as it does a large adsorbed molecule, far too high.", "search": "Paths were searched with the potential PET-MAD (PET-MAD-S 1.6, learned from r²SCAN without spin), with D3(BJ) added. From 32 choices of reacting atoms it relaxed 288 poses with the bonds half made, tried to climb from 33 of them to saddles, and drove the bonds from 20 other starts, and found 35 paths, repeats included. The choices were of these sorts: at an OH₂ bonded to one Ga, with that group's own hydrogen; at an OH bonded to one Ga, with that group's own hydrogen; at an OH₂ bonded to one Ga, with the proton of a neighbour, an OH bonded to one Ga; at an OH bonded to one Ga, with the proton of a neighbour, an OH bonded to one Ga; at an OH₂ bonded to one Ga, with the proton of a neighbour, an OH₂ bonded to one Ga; at an OH bonded to one Ga, with that group's own hydrogen, from a start that also touches an OH₂ bonded to one Ga; at an OH₂ bonded to one Ga, with that group's own hydrogen, from a start that also touches an OH bonded to one Ga. A second learned potential made 192 further searches for saddles and relaxed 200 poses of the adsorbed gas. 9 of the lowest paths were then tried in DFT. The record gives one that runs downhill from the gas if there is one, and otherwise the lowest, preferring those without side reactions. Each saddle has a negative curvature in DFT, and was followed down on both sides. A lower path, or another reaction altogether, may exist. Any barrier between the gas and the path's start wasn't searched for in DFT.", "zero_point_terms": "They are harmonic, from the vibrations of 25 atoms at and around the reacting bonds, with all the others held. Each is for r²SCAN+rVV10's own states, and needn't suit a method whose value is between others.", "warnings": "The optimiser's points go through the program's interface for dynamics, which can warn of a trajectory's energy whenever the search jumps to an unrelated structure. A real change of electronic state at a given structure shows against its single point, and is then listed as a doubt."}, "known_errors": ["This sort of step missed our check against measurements. Against 4 measured apparent activation energies, of silanes with silica's OH and of water with Al–CH₃, with zero-point terms added, r²SCAN+rVV10 was off by 0.27 eV on average (31% of their mean size), and too low in 2. On the same structures the error was 0.26 eV (30%) in HSE06-D3(BJ), 0.28 eV (33%) in rev-vdW-DF2, 0.48 eV (56%) in RPBE. Of 5 differences over 0.3 eV between those cases, r²SCAN+rVV10 had the right sign in 3, and was off by 0.45 eV (55%) on average. One reference was measured in supercritical CO₂, and one is our slope through two measured rates. No barrier of a metal precursor, or on a nitride, was checked. As a rough test of energies, one molecule's ligand exchanges in r²SCAN+rVV10 released this share of a whole cycle's measured heat, which includes the film's condensation: 72% for Al₂O₃.", "In 97 random steps of this kind, searched with one potential, a second search with twice the tries found a path more than 0.1 eV lower, or one with no barrier, in 16, where barriers averaged 0.9 eV. Three slower ones hadn't ended, and neither search can find a mechanism that wasn't among its routes.", "On our structures, mostly of non-metals, VASP's single points repeated 133 of r²SCAN+rVV10's barriers to 0.008 eV on average (1% of their mean size), and 159 reaction energies to 0.012 eV (1%). A finer k-mesh moved such values by under 0.01 eV on average (under 1%), and by 0.17 eV at most.", "Energies are electronic ones, extrapolated to no smearing, with no zero-point, thermal or entropy terms and no spin–orbit coupling. They hold for this slab and coverage, and the slab's size wasn't varied for this case."], "doubts": ["Some of these results are doubtful; see the notes after them."], "reacting_bonds": {"site_and_mechanism": "at an OH₂ bonded to one Ga, with that group's own hydrogen", "bonds_to_form": ["H114–C135", "Zn133–O113"], "bonds_to_break": ["O113–H114", "Zn133–C135"]}, "outcome": "One saddle was found on the path. The path's largest rise is from the path's end to the products apart.", "values": [{"quantity": "barrier, for a later part of the step", "definition": "The energy of the saddle less that of the path's start.", "eV": {"r²SCAN+rVV10": 0.06, "HSE06-D3(BJ)": 0.05, "rev-vdW-DF2": 0.04, "RPBE": 0.01, "ωB97M-V": 0.05}, "agreement": "The slab's 4 methods with dispersion span 0.02 eV.", "zero_point_term_to_add_eV": {"r²SCAN+rVV10": 0.01}}, {"quantity": "saddle's energy from the gas, for a later part of the step", "definition": "The energy of the saddle less that of the reactants apart. It's negative where the saddle lies below the gas's level.", "eV": {"r²SCAN+rVV10": -2.45, "HSE06-D3(BJ)": -2.44, "rev-vdW-DF2": -2.09, "RPBE": -1.27, "ωB97M-V": -2.49}, "agreement": "The slab's 4 methods with dispersion agree on the sign, and span 0.40 eV, or 16% of r²SCAN+rVV10's value. RPBE, without dispersion, has the same sign as r²SCAN+rVV10.", "zero_point_term_to_add_eV": {"r²SCAN+rVV10": 0.04}}, {"quantity": "reverse barrier, for a part of the step", "definition": "The energy of the saddle less that of the path's end.", "eV": {"r²SCAN+rVV10": 0.23, "HSE06-D3(BJ)": 0.25, "rev-vdW-DF2": 0.19, "RPBE": 0.22, "ωB97M-V": 0.22}, "agreement": "The slab's 4 methods with dispersion span 0.06 eV, or 26% of r²SCAN+rVV10's value.", "zero_point_term_to_add_eV": {"r²SCAN+rVV10": -0.02}}, {"quantity": "largest rise", "definition": "Each method's own largest rise from one state to a later one, between the reactants and the products, among the states that it calculated. In r²SCAN+rVV10 it's from the path's end to the products apart.", "eV": {"r²SCAN+rVV10": 0.24, "HSE06-D3(BJ)": 0.24, "rev-vdW-DF2": 0.21, "RPBE": 0.74, "ωB97M-V": 0.25}, "agreement": "The slab's 4 methods with dispersion span 0.04 eV, or 17% of r²SCAN+rVV10's value.", "zero_point_term_to_add_eV": {"r²SCAN+rVV10": -0.03}}, {"quantity": "adsorption energy", "definition": "The energy of the adsorbed complex less that of the reactants apart. It's negative where the gas binds, before it reacts. Only places near the reacting sites were searched.", "eV": {"r²SCAN+rVV10": -0.67, "HSE06-D3(BJ)": -0.62, "rev-vdW-DF2": -0.29, "RPBE": 0.74, "ωB97M-V": -0.6}, "agreement": "The slab's 4 methods with dispersion agree on the sign, and span 0.38 eV, or 57% of r²SCAN+rVV10's value. RPBE, without dispersion, has the opposite sign to r²SCAN+rVV10.", "zero_point_term_to_add_eV": {"r²SCAN+rVV10": -0.01}}, {"quantity": "reaction energy", "definition": "The energy of the products apart less that of the reactants apart. It's negative where the step releases energy. The surface after was relaxed from this path's end, and may not be in its lowest form.", "eV": {"r²SCAN+rVV10": -2.45, "HSE06-D3(BJ)": -2.45, "rev-vdW-DF2": -2.07, "RPBE": -1.62, "ωB97M-V": -2.46}, "agreement": "The slab's 4 methods with dispersion agree on the sign, and span 0.39 eV, or 16% of r²SCAN+rVV10's value. RPBE, without dispersion, has the same sign as r²SCAN+rVV10.", "zero_point_term_to_add_eV": {"r²SCAN+rVV10": 0.03}}, {"quantity": "reaction energy before anything leaves", "definition": "The energy of the path's end less that of the reactants apart.", "eV": {"r²SCAN+rVV10": -2.69, "HSE06-D3(BJ)": -2.69, "rev-vdW-DF2": -2.28, "RPBE": -1.49, "ωB97M-V": -2.71}, "agreement": "The slab's 4 methods with dispersion agree on the sign, and span 0.43 eV, or 16% of r²SCAN+rVV10's value. RPBE, without dispersion, has the same sign as r²SCAN+rVV10.", "zero_point_term_to_add_eV": {"r²SCAN+rVV10": 0.06}}, {"quantity": "desorption energy of what leaves", "definition": "The energy of the products apart less that of the path's end. It includes the surface's relaxation afterwards, and no barrier to it was searched for.", "eV": {"r²SCAN+rVV10": 0.24, "HSE06-D3(BJ)": 0.24, "rev-vdW-DF2": 0.21, "RPBE": -0.13, "ωB97M-V": 0.25}, "agreement": "The slab's 4 methods with dispersion agree on the sign, and span 0.04 eV, or 17% of r²SCAN+rVV10's value. RPBE, without dispersion, has the opposite sign to r²SCAN+rVV10.", "zero_point_term_to_add_eV": {"r²SCAN+rVV10": -0.03}}], "notes": ["A separate search over sites and conformers found no product of this equation alone that lies more than 0.05 eV below this path's.", "No rate is given, since the barrier or the vibrations that were calculated don't support one."], "states": {"about": "All of these are r²SCAN+rVV10's, unless a key names another method. An atom's number is its place in the cell, and a bonded neighbour is any atom within about 1.3 times the sum of the covalent radii, which at a saddle can be a mere contact. Energies count from the surface before the step, with any arriving gas far away. An imaginary wavenumber is from DFT's curvature along a direction that the optimiser's model gave, so its size is a lower limit. Stiff vibrations are the harmonic ones above 1300 cm⁻¹, of the atoms around the reacting bonds alone. A slab's gap and edges are those of the whole thin slab at its k-points, surface states and underside included, so they aren't the material's own. Those points omit Γ, so they can overstate even the slab's gap, and serve only to compare states. Where a molecule has no bound empty level, its LUMO is a state of its box. The dipole is the whole cell's, and is positive where its positive end is on top.", "in_order": [{"state": "the surface before the step", "is": "a minimum", "lengths_Å": {"O113–H114": 0.99}, "stiff_vibrations_per_cm": [1580, 2691, 2865, 3026, 3313], "bonded_neighbours_Å": {"O113": "H114 0.99, H119 1.02, Ga88 1.95", "H114": "O113 0.99"}, "bader_charges_e": {"O113": -1.27, "H114": 0.66}, "gap_eV": {"r²SCAN+rVV10": 3.03, "HSE06-D3(BJ)": 3.76}, "band_edges_from_the_vacuum_eV": {"r²SCAN+rVV10": {"highest_filled": -6.6, "lowest_empty": -3.56}, "HSE06-D3(BJ)": {"highest_filled": -7.2, "lowest_empty": -3.44}}, "dipole_e_Å": -1.27}, {"state": "the arriving gas", "is": "a molecule of ZnC₄H₁₀", "lengths_Å": {"Zn133–C135": 1.93}, "bonded_neighbours_Å": {"Zn133": "C142 1.93, C135 1.93", "C135": "H140 1.10, H139 1.10, C134 1.53, Zn133 1.93"}, "bader_charges_e": {"Zn133": 0.78, "C135": -0.31}, "homo_lumo_gap_eV": {"r²SCAN+rVV10": 5.15, "HSE06-D3(BJ)": 5.59}}, {"state": "the adsorbed complex", "is": "a minimum off the path, the lowest that was found with the gas whole, which may lie at another site", "energy_eV": -0.67, "lengths_Å": {"Zn133–C135": 2.01, "Zn133–O131": 2.15, "Zn133–O111": 2.23}, "bonded_neighbours_Å": {"O111": "H112 0.97, Ga87 1.84, Zn133 2.23", "O131": "H132 0.98, Ga96 1.84, Zn133 2.15", "Zn133": "C135 2.01, C142 2.02, O131 2.15, O111 2.23", "C135": "H139 1.10, H140 1.10, C134 1.54, Zn133 2.01"}, "bader_charges_e": {"O111": -1.27, "O131": -1.29, "Zn133": 0.98, "C135": -0.34, "sum over the atoms from the gas": 0.04}, "gap_eV": {"r²SCAN+rVV10": 1.37, "HSE06-D3(BJ)": 2.01}, "dipole_e_Å": -1.53, "other_bonds_since_the_reactants": "O111–Zn133 and O131–Zn133 formed"}, {"state": "the path's start", "is": "a minimum", "energy_eV": -2.52, "lengths_Å": {"H114–C135": 1.09, "Zn133–O113": 3.74, "O113–H114": 2.94, "Zn133–C135": 3.95}, "bonded_neighbours_Å": {"O113": "H119 0.97, Ga88 1.82", "H114": "C135 1.09", "Zn133": "C142 1.95, O131 1.97, O111 2.07, O122 2.26", "C135": "H139 1.09, H140 1.09, H114 1.09, C134 1.52"}, "bader_charges_e": {"O113": -1.25, "H114": -0.02, "Zn133": 1.09, "C135": 0.04, "sum over the atoms from the gas": 0.72}, "gap_eV": {"r²SCAN+rVV10": 2.04, "HSE06-D3(BJ)": 2.7}, "dipole_e_Å": -1.4, "other_bonds_since_the_reactants": "O111–Zn133, O115–H130, O122–Zn133, H124–O125 and O131–Zn133 formed, and O120–H130 and O122–H124 parted"}, {"state": "the saddle", "is": "a saddle", "energy_eV": -2.45, "lengths_Å": {"H114–C135": 1.09, "Zn133–O113": 2.99, "O113–H114": 2.87, "Zn133–C135": 4.01}, "angles_deg": {"O113–H114–C135": 115, "Zn133–C135–H114": 26, "H114–O113–Zn133": 63, "C135–Zn133–O113": 57}, "imaginary_wavenumber_per_cm": 38, "bonded_neighbours_Å": {"O113": "H119 0.97, Ga88 1.83", "H114": "C135 1.09", "Zn133": "O131 1.94, O111 2.02, C142 1.94", "C135": "H139 1.09, H140 1.09, H114 1.09, C134 1.52"}, "bader_charges_e": {"O113": -1.26, "H114": -0.02, "Zn133": 1.08, "C135": 0.05}, "gap_eV": {"r²SCAN+rVV10": 2.2, "HSE06-D3(BJ)": 2.87}, "dipole_e_Å": -1.34, "other_bonds_since_the_reactants": "O111–Zn133, O115–H130, H124–O125 and O131–Zn133 formed, and O120–H130 and O122–H124 parted"}, {"state": "the path's end", "is": "a minimum", "energy_eV": -2.69, "lengths_Å": {"H114–C135": 1.09, "Zn133–O113": 2.09, "O113–H114": 2.86, "Zn133–C135": 4.36}, "bonded_neighbours_Å": {"O113": "H119 0.98, Ga88 1.86, Zn133 2.09", "H114": "C135 1.09", "Zn133": "C142 1.95, O131 2.03, O111 2.05, O113 2.09", "C135": "H139 1.09, H114 1.09, H140 1.09, C134 1.52"}, "bader_charges_e": {"O113": -1.28, "H114": -0.02, "Zn133": 1.11, "C135": 0.05}, "gap_eV": {"r²SCAN+rVV10": 1.89, "HSE06-D3(BJ)": 2.55}, "dipole_e_Å": -1.38, "other_bonds_since_the_reactants": "O111–Zn133, O115–H130, H124–O125 and O131–Zn133 formed, and O120–H130 and O122–H124 parted"}, {"state": "the surface after the step", "is": "a minimum", "lengths_Å": {"Zn133–O113": 2.1}, "bonded_neighbours_Å": {"O113": "H119 0.98, Ga88 1.86, Zn133 2.10", "Zn133": "C142 1.95, O131 2.02, O111 2.05, O113 2.10"}, "bader_charges_e": {"O113": -1.28, "Zn133": 1.11}, "gap_eV": {"r²SCAN+rVV10": 1.85, "HSE06-D3(BJ)": 2.51}, "band_edges_from_the_vacuum_eV": {"r²SCAN+rVV10": {"highest_filled": -5.69, "lowest_empty": -3.84}, "HSE06-D3(BJ)": {"highest_filled": -6.27, "lowest_empty": -3.75}}, "dipole_e_Å": -1.43, "other_bonds_since_the_reactants": "O111–Zn133, O115–H130, H124–O125 and O131–Zn133 formed, and O120–H130 and O122–H124 parted"}, {"state": "the leaving gas", "is": "a molecule of C₂H₆", "lengths_Å": {"H114–C135": 1.09}, "bonded_neighbours_Å": {"H114": "C135 1.09", "C135": "H140 1.09, H139 1.09, H114 1.09, C134 1.52"}, "bader_charges_e": {"H114": -0.02, "C135": 0.06}, "homo_lumo_gap_eV": {"r²SCAN+rVV10": 8.37, "HSE06-D3(BJ)": 8.77}}]}, "structures": {"about": "Positions in Å of the reacting groups and the atoms that hold them, with the vacuum along +z. The slab is periodic in its plane, so two bonded atoms may be printed a cell apart. The minima and saddles are r²SCAN+rVV10's.", "the path's start": "Ga88 1.84 3.17 15.38; O111 1.56 -0.06 17.22; O113 1.73 3.24 17.19; H114 2.30 1.46 19.46; H119 2.36 2.63 17.60; O122 -1.20 -1.44 17.19; O131 -1.03 1.60 17.20; Zn133 -0.17 0.23 18.32; C134 1.81 3.29 20.54; C135 2.72 2.11 20.24; H136 2.21 3.91 21.34; H137 1.67 3.92 19.66; H138 0.82 2.95 20.86; H139 2.88 1.49 21.12; H140 3.70 2.44 19.90; C141 0.96 -1.41 20.41; C142 -0.08 -0.31 20.19; H143 1.96 -1.08 20.12; H144 1.02 -1.73 21.46; H145 0.74 -2.30 19.81; H146 -1.07 -0.66 20.51; H147 0.15 0.56 20.82", "the saddle": "Ga88 1.84 3.16 15.39; O111 1.62 -0.05 17.21; O113 1.77 3.03 17.21; H114 2.79 1.82 19.61; H119 2.61 2.64 17.52; O122 -1.24 -1.41 17.20; O131 -0.98 1.75 17.17; Zn133 0.18 0.77 18.37; C134 2.36 3.78 20.45; C135 3.21 2.52 20.34; H136 2.77 4.47 21.19; H137 2.31 4.30 19.49; H138 1.34 3.54 20.75; H139 3.27 1.99 21.29; H140 4.23 2.75 20.02; C141 1.27 -0.92 20.43; C142 0.29 0.25 20.24; H143 2.28 -0.64 20.12; H144 1.32 -1.24 21.47; H145 0.98 -1.79 19.83; H146 -0.71 -0.04 20.58; H147 0.59 1.10 20.86", "the path's end": "Ga88 1.84 3.15 15.35; O111 1.66 0.02 17.20; O113 1.91 2.92 17.20; H114 3.60 3.06 19.51; H119 2.83 2.66 17.40; O122 -1.32 -1.49 17.18; O131 -0.83 1.84 17.18; Zn133 0.82 1.53 18.31; C134 3.20 4.91 20.57; C135 4.05 3.68 20.28; H136 3.63 5.51 21.38; H137 3.12 5.56 19.70; H138 2.19 4.63 20.88; H139 4.16 3.06 21.17; H140 5.06 3.96 19.95; C141 1.81 0.10 20.62; C142 0.94 1.31 20.25; H143 2.83 0.21 20.25; H144 1.87 -0.06 21.70; H145 1.42 -0.82 20.19; H146 -0.07 1.18 20.67; H147 1.34 2.22 20.71"}, "notes_on_the_results": {"doubts": ["At the path's start O113–H114 and Zn133–C135 parted already. No saddle was located for that, and one may lie higher.", "By the path's start, O120–H130 and O122–H124 parted too. The equation doesn't show that, and the energies include it.", "By the saddle, H124–O125 formed too. The equation doesn't show that, and the energies include it.", "The barrier counts from the path's start, in which a bond has already changed, and which lies 1.85 eV below the whole adsorbed gas."]}, "run_times": ["search for the step's paths with the learned potential PET-MAD and D3(BJ) (147 atoms): 7,086 s on 16 vCPUs (AMD EPYC).", "first guesses at the step's saddles with the learned potential PET-MAD and D3(BJ) (147 atoms): 553 s on 16 vCPUs (AMD EPYC).", "searches for saddles and their ends with a learned potential, and not DFT, 3 runs (147 atoms): 34 to 304 s each on one shared H100.", "turning groups about their bonds, with no energies: 3 s on 4 vCPUs (Intel Xeon).", "relaxations with a learned potential, and not DFT, 2 runs (139 to 147 atoms): 19 to 45 s each on one shared H100.", "checks of the proposed structures with the learned potential PET-MAD and D3(BJ), 2 runs (147 atoms): 53 to 296 s each on 8 vCPUs (Intel Xeon).", "r²SCAN+rVV10 relaxation in our DFT code, with the learned potential PET-MAD choosing the steps, 10 runs (132 to 147 atoms): 87 to 1,402 s each on 16 vCPUs (AMD EPYC, Intel Xeon).", "r²SCAN+rVV10 single point in our DFT code, with a search for lower electronic states, 13 runs (132 to 147 atoms): 143 to 591 s each on 16 vCPUs (AMD EPYC, AMD EPYC 9755, Intel Xeon, Intel Xeon 6975P-C).", "r²SCAN+rVV10 relaxation of a molecule in our DFT code, with the learned potential PET-MAD choosing the steps, 3 runs (8 to 15 atoms): 19 to 30 s each on 8 vCPUs (AMD EPYC, Intel Xeon).", "r²SCAN+rVV10 single point of a molecule in our DFT code, with a search for lower electronic states, 3 runs (8 to 15 atoms): 19 to 37 s each on 8 vCPUs (AMD EPYC).", "r²SCAN+rVV10 search for saddles and their ends in our DFT code, with the learned potential PET-MAD choosing the steps, 3 runs (147 atoms): 2,267 to 6,828 s each on 16 vCPUs (AMD EPYC, Intel Xeon).", "search for the lowest product with the learned potential PET-MAD and D3(BJ) (147 atoms): 844 s on 16 vCPUs (AMD EPYC).", "relaxations with the learned potential PET-MAD and D3(BJ) (139 atoms): 262 s on 16 vCPUs (AMD EPYC).", "rev-vdW-DF2 single point of a molecule in our DFT code, with a search for lower electronic states, 2 runs (8 to 15 atoms): 17 to 21 s each on 8 vCPUs (AMD EPYC, AMD EPYC 9755).", "RPBE single point of a molecule in our DFT code, with a search for lower electronic states, 2 runs (8 to 15 atoms): 8 to 12 s each on 8 vCPUs (AMD EPYC, AMD EPYC 9755).", "HSE06-D3(BJ) single point of a molecule in our DFT code, with a search for lower electronic states, 2 runs (8 to 15 atoms): 20 to 31 s each on 8 vCPUs (AMD EPYC, AMD EPYC 9755).", "ωB97M-V single point of a molecule in our DFT code, with a search for lower electronic states, 2 runs (8 to 15 atoms): 62 to 85 s each on 8 vCPUs (AMD EPYC, AMD EPYC 9755).", "rev-vdW-DF2 single point in our DFT code, with a search for lower electronic states, 2 runs (132 to 147 atoms): 136 to 240 s each on 16 vCPUs (AMD EPYC, Intel Xeon).", "RPBE single point in our DFT code, with a search for lower electronic states, 2 runs (132 to 147 atoms): 112 to 130 s each on 16 vCPUs (AMD EPYC).", "HSE06-D3(BJ) single point in our DFT code, with a search for lower electronic states (132 atoms): 24 s on one H200.", "ωB97M-V single point in our DFT code, with a search for lower electronic states (132 atoms): 68 s on one H200.", "rev-vdW-DF2 single points on 4 structures in our DFT code, with a search for lower electronic states (147 atoms): 520 s on 16 vCPUs (AMD EPYC).", "RPBE single points on 4 structures in our DFT code, with a search for lower electronic states (147 atoms): 665 s on 16 vCPUs (Intel Xeon 6975P-C).", "HSE06-D3(BJ) single points on 4 structures in our DFT code, with a search for lower electronic states (147 atoms): 112 s on one H100.", "ωB97M-V single points on 4 structures in our DFT code, with a search for lower electronic states (147 atoms): 288 s on one H100.", "r²SCAN+rVV10 force constants by finite differences in our DFT code, 6 runs (132 to 147 atoms): 1,405 to 4,811 s each on 16 vCPUs (AMD EPYC, Intel Xeon).", "r²SCAN+rVV10 force constants by finite differences in our DFT code, 2 runs (8 to 15 atoms): 173 to 469 s each on 8 vCPUs (AMD EPYC, AMD EPYC 9755).", "HSE06-D3(BJ) single point in our DFT code, with a search for lower electronic states (147 atoms): 27 s on one H100.", "ωB97M-V single point in our DFT code, with a search for lower electronic states (147 atoms): 72 s on one H100."]}